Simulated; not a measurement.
{"formula": "Eu5SiO4Cl6", "space_group": "C2/c", "property": "orbital make-up of the electronic states", "method": {"name": "r²SCAN, with Löwdin's projections of the states", "program": "our DFT code", "known_error": "In our tests on 61 crystals, our DFT code and VASP agreed within 0.05 eV on a centre and 1 point on a share nine times in ten, but another choice of orbitals often changes a share by 10 to 60% of itself, and typically moves a centre by 0.1 eV, or by 0.3 for an early metal's d and 0.7 for a metal's p."}, "notes": ["Our DFT code projects the states on free atoms' orbitals, made orthogonal by Löwdin's method, and our own script averages over energy, so counts and shares are approximate.", "A shell's centre is the mean energy of the middle 80% of its filled states, over all its element's atoms, and its marks are the means around their 10% and 90% points. Its count includes its share of the bonds, so a formally empty shell has one too.", "What a shell has below the lowest energy that is counted, as in the 2s bands of N, O and F, is left out, so its count can be short.", "Energies are from the valence-band top, and states are counted down to −12 eV. A shell may have gaps between its marks, so its centre is a mean and needn't be a level. Weight in a distant band can pull a mark far out, and the centre too.", "The shares of the highest filled and the lowest empty state are means over any states that are degenerate with them. Those within 0.3 eV can differ, since a flatter band nearby can outweigh that state.", "The d shell of Eu is wide enough to take in part of the neighbours' states, so its weight in the filled states can be too high.", "These states are calculated without spin–orbit coupling, which would split Eu 4f.", "The remaining notes are on the crystal's structure and ground state.", "r²SCAN can make the volume of a compound of divalent Eu 5% too small.", "r²SCAN puts europium's filled 4f states too high, so the real gap may be much wider than r²SCAN's.", "r²SCAN can choose the wrong magnetic order, or give one to a crystal that really has none."], "caution": "Some of these results are doubtful; see the notes after them.", "values": {"filled_shells": {"Eu 5d": {"electrons_per_atom": 0.8, "centre_eV": -6.17, "lower_mark_eV": -7.5, "upper_mark_eV": -4.2}, "Eu 4f": {"electrons_per_atom": 7.0, "centre_eV": -0.24, "lower_mark_eV": -0.4, "upper_mark_eV": -0.1}, "Si 3p": {"electrons_per_atom": 0.9, "centre_eV": -7.49, "lower_mark_eV": -7.8, "upper_mark_eV": -6.4}, "O 2p": {"electrons_per_atom": 5.0, "centre_eV": -5.88, "lower_mark_eV": -8.1, "upper_mark_eV": -4.6}, "Cl 3p": {"electrons_per_atom": 5.4, "centre_eV": -5.88, "lower_mark_eV": -6.9, "upper_mark_eV": -4.9}}, "shares_within_0.3_eV_of_the_valence_band_top_percent": {"Eu 4f": 99, "Eu 5d": 1}, "shares_within_0.3_eV_of_the_conduction_band_bottom_percent": {"Eu 5d": 35, "Cl 3p": 2, "Eu 4f": 1, "O 2p": 1, "the rest": 60}, "shares_of_the_highest_filled_state_percent": {"Eu 4f": 97, "Eu 5d": 1, "Cl 3p": 1, "O 2p": 1}, "shares_of_the_lowest_empty_state_percent": {"Eu 5d": 13, "Eu 4f": 2, "the rest": 85}, "other_spins_edge_below_the_valence_band_top_eV": 4.32, "other_spins_edge_above_the_conduction_band_bottom_eV": 0.49, "top_and_bottom_have_opposite_spins": false}, "structure": {"cell": {"a": 8.918, "b": 13.93, "c": 11.102, "beta": 103.41}, "sites": [["Eu", "4e", 0, 0.7004, 0.25], ["Eu", "8f", 0.054, 0.1293, 0.4812], ["Eu", "8f", 0.1519, 0.4212, 0.1316], ["Si", "4e", 0, 0.9223, 0.25], ["O", "8f", 0.0818, 0.0187, 0.8744], ["O", "8f", 0.1291, 0.1484, 0.7126], ["Cl", "4c", 0.25, 0.25, 0], ["Cl", "4e", 0, 0.2546, 0.25], ["Cl", "8f", 0.1307, 0.3507, 0.5477], ["Cl", "8f", 0.176, 0.4694, 0.8601]], "relaxed_in": "r²SCAN", "starting_structure": "a measured one from the Crystallography Open Database"}, "ground_state": {"method": "r²SCAN", "program": "our DFT code", "energy_above_hull_meV_per_atom": 0, "magnetic_order": "ferromagnetic"}, "notes_on_the_results": {"notes": ["The rest of the states lies in shells that aren't named, such as most elements' outer s, or in no orbital, as between the atoms. At the conduction-band bottom it is so large that the named shells are a poor description. Most metals' empty p shells aren't projected on, so their neighbours' counts and shares take in part of that weight."]}, "run_times": {"this_property": ["Our DFT code, r²SCAN single point with density of states (32 atoms, 48 k-points, 384-point k-mesh for the density of states, spin-polarised): 8.8 min on 16 vCPUs (AMD EPYC)."]}}